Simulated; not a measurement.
{"material": "amorphous SiO₂/largely crystalline HfO₂ with an oxide layer of 50% Lu and 50% Ti", "family": "dipole layers between amorphous silica and largely crystalline hafnia", "design": {"dopant": "Lu", "codopant": "Ti", "share": 50}, "added_cations_1e14_per_cm2": {"Lu": 3.63, "Ti": 3.63}, "method": "Learned potentials made this structure. NEP89 quenched the two films, and PET-MAD relaxed them, and then, with every mass set to 25 u, melted the middle of the stack at 5000 K, held it at 3200 K for 4.5 ps, cooled it to 1400 K in 9 ps and then to 100 K, and relaxed it. r²SCAN at 500 eV (PAW, Γ point, dipole correction) then relaxed it for up to 12 steps, towards 0.12 eV/Å. Atoms tagged 0 stayed where the potentials put them, and those tagged 2 moved as one body. The undoped stacks' and crystalline oxides' values were calculated beforehand in the DFT code, with the same PAW files. A threshold shift is the vacuum step of a blank, which is the same stack with a layer of HfO₂, less this stack's.", "check_against_measurements": "This method missed its check: for six elements, differences between mean shifts were 0.32 V off, where 0.25 was allowed and predicting no change gives 0.44. That supports a large change's direction, and not its size. The other quantities are unchecked. No measured shift was compared for Lu. Measured with Ti alone, in other stacks: about +0.25 V for 1 nm of its oxide (Maeng et al., Applied Physics Letters 96, 082905, 2010).", "limits": "There is no silicon channel, gate metal or fixed charge, and the layer was put at the interface by hand. The potentials have no explicit long-range electrostatics. PET-MAD's energies favour large dipoles more than r²SCAN's do, so it probably exaggerates differences between layers. The slab's free faces can set its gap. The melt's height is fixed by an assumed volume for each oxide, which the added thickness mostly repeats.", "note": "This is one small glass. Its step scatters from glass to glass by 0.6 to 1.2 V, depending on the layer, so only the mean of many is a prediction. A state's shares are as the DFT code divides it among the atoms, and another division would give other shares.", "zero_of_the_shifts": "The blank only adds HfO₂ to HfO₂, which should shift nothing, yet its vacuum step lies 0.26 ± 0.05 V from that of the stack with no layer, for an unknown cause. So the zero of these shifts is unsure by about that much, and those from the blank were mostly more negative than the measured ones. This layer's mean shift is negative from the blank and positive from the stack with no layer, so the calculation doesn't show which way it moves a threshold.", "threshold_shift_of_all_cells_V": {"mean": -0.128, "standard_error": 0.069, "cells": 127, "mean_from_the_stack_with_no_layer": 0.135}, "r2SCAN": {"vacuum_step_hafnia_less_silica_eV": -2.334, "slab_gap_eV": 3.067, "highest_filled_state_shares": {"O": 0.93, "Si": 0.03, "Hf": 0.0, "Lu": 0.02, "Ti": 0.01}, "lowest_empty_state_shares": {"O": 0.21, "Si": 0.01, "Hf": 0.02, "Lu": 0.02, "Ti": 0.74}, "threshold_shift_V": 0.995, "largest_force_left_eV_per_angstrom": 0.085, "dopants": {"Lu": {"effective_coordination_number": 5.65, "oxygen_bond_angstrom": 2.215, "share_of_its_oxygens_on_Si": 0.37, "share_of_its_oxygens_on_Hf": 0.47}, "Ti": {"effective_coordination_number": 4.04, "oxygen_bond_angstrom": 1.841, "share_of_its_oxygens_on_Si": 0.38, "share_of_its_oxygens_on_Hf": 0.38}}, "Si_O_Si_bridges": 42, "oxygens_on_one_Si": 12, "O_O_bonds": 0}, "structure_from_the_learned_potentials": {"cell_angstrom": [10.5, 10.5, 29.0], "elements": "O Si O O O O Si O O O Si O O O Si O O Si O Si O Si O O O Si O Si Si O Si Si O O O O Si O O O O O Si O O O O O Si Si Si Si O O O O O O O O Si O O Si Si Si O O Si O Si O Hf O O O Hf Hf Hf O O O Hf Hf O O O Hf Hf O O Hf O O O O Hf O O Hf Hf Hf O O O O O O Hf O Hf O O O O O Hf O Hf Hf O Hf O Hf O O O O O O Hf O Hf O O O O O Hf Hf O O O O O O Lu O O O O Ti O Ti O Ti Lu O Lu O O O O Lu Ti O", "tags": "1010111101100101101110101000101111011100001000010010101001000001011011002222222111221221121211111221122211222111212121212121212122112212121112111111111111111111111111", "positions_angstrom": [[5.896, 3.448, 12.833], [9.276, 6.598, 8.798], [2.404, 5.103, 9.935], [2.996, 5.014, 5.081], [4.872, 7.697, 13.962], [6.914, 9.493, 13.81], [9.233, 5.517, 11.46], [1.374, 0.184, 13.839], [1.563, 6.036, 6.812], [8.606, 6.357, 10.23], [2.019, 10.058, 12.423], [9.256, 2.443, 7.366], [2.486, 1.594, 8.806], [8.271, 2.24, 12.838], [8.118, 1.306, 7.255], [6.985, 0.329, 11.256], [10.294, 5.379, 16.02], [5.619, 5.34, 8.352], [4.901, 1.261, 10.051], [3.412, 0.638, 9.811], [8.063, 4.726, 12.197], [3.418, 9.474, 7.335], [3.322, 9.2, 12.859], [8.483, 7.932, 8.28], [5.646, 8.675, 11.626], [4.455, 5.193, 5.784], [5.246, 6.572, 5.422], [1.819, 4.564, 6.149], [6.949, 9.482, 12.184], [4.248, 5.209, 7.442], [3.723, 5.479, 10.836], [1.18, 4.029, 10.134], [7.257, 2.753, 15.282], [10.322, 4.589, 10.777], [0.328, 7.123, 8.745], [8.344, 8.755, 11.736], [8.5, 2.188, 14.407], [3.544, 4.609, 12.202], [0.644, 3.569, 8.653], [4.739, 2.2, 7.498], [10.146, 8.079, 6.37], [4.772, 8.794, 6.759], [4.412, 8.024, 12.455], [6.522, 4.073, 7.833], [7.016, 1.912, 6.221], [3.622, 9.763, 8.938], [6.17, 6.789, 7.88], [7.046, 2.837, 10.571], [5.922, 2.996, 6.742], [5.887, 7.631, 6.507], [6.536, 1.367, 10.099], [8.675, 8.676, 6.854], [3.725, 6.991, 11.416], [8.685, 10.321, 6.903], [2.592, 0.474, 11.199], [0.257, 4.085, 6.046], [2.465, 3.141, 6.67], [9.959, 6.491, 12.506], [2.119, 8.528, 7.188], [7.323, 1.287, 8.669], [10.026, 3.853, 7.499], [3.101, 0.407, 6.602], [5.366, 3.873, 5.482], [2.372, 3.639, 12.783], [0.922, 7.451, 7.251], [7.262, 3.319, 12.087], [3.019, 2.588, 13.806], [9.201, 5.213, 7.899], [0.514, 4.191, 15.161], [5.072, 5.277, 9.9], [3.167, 1.871, 7.35], [7.318, 8.254, 6.016], [9.749, 2.406, 22.389], [8.394, 9.41, 23.85], [3.144, 5.906, 23.86], [8.394, 5.905, 23.851], [9.762, 5.905, 22.382], [7.092, 4.153, 23.489], [9.762, 9.407, 22.381], [9.499, 5.776, 20.205], [4.213, 0.483, 18.283], [7.058, 9.457, 19.94], [1.847, 7.656, 23.49], [7.099, 7.656, 23.481], [1.8, 6.125, 19.754], [8.336, 0.67, 21.899], [5.944, 2.408, 23.918], [0.214, 2.273, 18.104], [8.392, 7.64, 19.712], [3.086, 4.148, 21.908], [0.86, 0.594, 16.671], [1.839, 0.658, 23.497], [9.619, 9.204, 16.587], [4.3, 9.346, 20.283], [7.253, 7.911, 18.015], [4.407, 4.843, 15.549], [5.728, 9.439, 18.383], [0.692, 2.406, 23.919], [5.615, 4.154, 22.105], [5.34, 2.376, 18.391], [3.009, 4.398, 19.873], [4.51, 5.906, 22.387], [0.366, 4.154, 22.106], [5.954, 5.911, 23.909], [6.647, 0.829, 18.179], [4.064, 2.51, 16.703], [3.098, 7.658, 21.905], [5.614, 0.66, 22.105], [4.497, 2.407, 22.396], [1.195, 1.004, 19.246], [2.988, 0.411, 19.79], [4.289, 5.922, 20.366], [5.955, 9.405, 23.911], [6.814, 2.539, 20.002], [5.624, 7.658, 22.093], [9.05, 0.77, 14.898], [7.092, 0.659, 23.488], [9.454, 2.475, 20.179], [4.509, 9.408, 22.389], [0.117, 9.631, 18.361], [3.135, 2.409, 23.878], [3.215, 7.591, 19.759], [8.336, 4.147, 21.9], [8.13, 4.125, 19.743], [0.702, 5.91, 23.913], [2.135, 5.753, 17.168], [3.143, 9.409, 23.861], [3.959, 2.416, 20.056], [0.366, 0.66, 22.106], [3.084, 0.67, 21.91], [6.015, 6.093, 17.871], [10.076, 7.536, 18.437], [1.841, 4.153, 23.496], [8.386, 2.408, 23.868], [1.397, 3.743, 18.886], [0.376, 7.657, 22.096], [9.658, 3.278, 14.87], [8.349, 7.658, 21.896], [8.001, 0.81, 19.778], [0.443, 5.683, 18.228], [9.299, 0.804, 18.23], [0.702, 9.403, 23.912], [4.318, 4.483, 18.299], [4.727, 0.744, 14.587], [0.843, 9.135, 11.815], [6.79, 4.032, 17.868], [7.743, 8.367, 15.638], [3.22, 9.517, 15.766], [1.275, 4.456, 13.759], [9.59, 9.456, 20.146], [7.146, 6.239, 16.166], [9.882, 8.291, 12.478], [4.612, 7.576, 18.277], [4.738, 9.424, 14.899], [9.438, 4.051, 18.055], [10.41, 10.179, 15.218], [8.215, 4.453, 16.246], [5.948, 9.266, 16.341], [2.757, 1.082, 15.483], [1.67, 3.079, 11.396], [7.054, 5.955, 19.59], [9.719, 8.694, 14.219], [1.97, 9.1, 19.121], [5.11, 2.88, 14.585], [3.234, 4.336, 16.682], [1.426, 3.26, 16.187]]}, "structure_after_r2SCAN": {"cell_angstrom": [10.5, 10.5, 29.0], "elements": "O Si O O O O Si O O O Si O O O Si O O Si O Si O Si O O O Si O Si Si O Si Si O O O O Si O O O O O Si O O O O O Si Si Si Si O O O O O O O O Si O O Si Si Si O O Si O Si O Hf O O O Hf Hf Hf O O O Hf Hf O O O Hf Hf O O Hf O O O O Hf O O Hf Hf Hf O O O O O O Hf O Hf O O O O O Hf O Hf Hf O Hf O Hf O O O O O O Hf O Hf O O O O O Hf Hf O O O O O O Lu O O O O Ti O Ti O Ti Lu O Lu O O O O Lu Ti O", "tags": "1010111101100101101110101000101111011100001000010010101001000001011011002222222111221221121211111221122211222111212121212121212122112212121112111111111111111111111111", "positions_angstrom": [[5.998, 3.46, 12.657], [9.276, 6.598, 8.798], [2.462, 5.125, 9.901], [2.996, 5.014, 5.081], [5.13, 7.655, 13.857], [7.183, 9.412, 13.62], [9.306, 5.554, 11.459], [1.657, 0.084, 13.756], [1.563, 6.036, 6.812], [8.63, 6.368, 10.242], [2.307, 9.968, 12.358], [9.256, 2.443, 7.366], [2.486, 1.594, 8.806], [8.397, 2.226, 12.71], [8.118, 1.306, 7.255], [6.965, 0.349, 11.226], [10.471, 5.494, 15.799], [5.619, 5.34, 8.352], [4.922, 1.32, 10.022], [3.452, 0.661, 9.78], [8.174, 4.722, 12.2], [3.418, 9.474, 7.335], [3.74, 9.278, 12.702], [8.483, 7.932, 8.28], [5.993, 8.449, 11.474], [4.455, 5.193, 5.784], [5.246, 6.572, 5.422], [1.819, 4.564, 6.149], [7.19, 9.437, 12.0], [4.248, 5.209, 7.442], [3.792, 5.477, 10.797], [1.238, 4.051, 10.1], [7.427, 2.824, 15.138], [10.431, 4.668, 10.79], [0.328, 7.123, 8.745], [8.668, 8.954, 11.477], [8.673, 2.237, 14.274], [3.668, 4.555, 12.116], [0.644, 3.569, 8.653], [4.739, 2.2, 7.498], [10.146, 8.079, 6.37], [4.772, 8.794, 6.759], [4.702, 7.967, 12.341], [6.522, 4.073, 7.833], [7.016, 1.912, 6.221], [3.622, 9.763, 8.938], [6.17, 6.789, 7.88], [7.161, 2.858, 10.474], [5.922, 2.996, 6.742], [5.887, 7.631, 6.507], [6.553, 1.402, 10.076], [8.675, 8.676, 6.854], [3.84, 6.981, 11.391], [8.685, 10.321, 6.903], [2.666, 0.507, 11.176], [0.257, 4.085, 6.046], [2.465, 3.141, 6.67], [9.971, 6.541, 12.532], [2.119, 8.528, 7.188], [7.323, 1.287, 8.669], [10.026, 3.853, 7.499], [3.101, 0.407, 6.602], [5.366, 3.873, 5.482], [2.502, 3.59, 12.681], [0.922, 7.451, 7.251], [7.394, 3.322, 11.982], [3.147, 2.523, 13.69], [9.201, 5.213, 7.899], [0.674, 4.26, 15.001], [5.14, 5.254, 9.896], [3.167, 1.871, 7.35], [7.318, 8.254, 6.016], [10.176, 2.543, 22.13], [8.822, 9.547, 23.59], [3.571, 6.043, 23.6], [8.821, 6.043, 23.592], [10.189, 6.042, 22.123], [7.52, 4.29, 23.229], [10.189, 9.544, 22.121], [9.914, 5.896, 19.962], [4.563, 0.584, 18.002], [7.46, 9.579, 19.702], [2.274, 7.793, 23.23], [7.526, 7.794, 23.221], [2.209, 6.271, 19.457], [8.763, 0.807, 21.64], [6.372, 2.545, 23.658], [0.528, 2.431, 17.939], [8.787, 7.778, 19.47], [3.513, 4.286, 21.649], [1.179, 0.587, 16.48], [2.267, 0.795, 23.237], [9.909, 9.255, 16.408], [4.711, 9.49, 20.03], [7.603, 7.992, 17.818], [4.452, 4.841, 15.13], [6.104, 9.566, 18.143], [1.119, 2.543, 23.66], [6.042, 4.291, 21.845], [5.692, 2.494, 18.126], [3.392, 4.548, 19.604], [4.937, 6.044, 22.128], [0.793, 4.291, 21.847], [6.381, 6.048, 23.65], [6.996, 0.962, 17.962], [4.309, 2.619, 16.529], [3.525, 7.795, 21.646], [6.041, 0.797, 21.845], [4.925, 2.545, 22.137], [1.596, 1.154, 18.99], [3.372, 0.541, 19.53], [4.71, 6.06, 20.095], [6.382, 9.542, 23.651], [7.204, 2.644, 19.802], [6.052, 7.795, 21.834], [9.268, 0.854, 14.799], [7.52, 0.796, 23.229], [9.868, 2.607, 19.93], [4.936, 9.545, 22.129], [0.501, 9.764, 18.111], [3.563, 2.546, 23.618], [3.586, 7.742, 19.514], [8.764, 4.284, 21.641], [8.48, 4.244, 19.531], [1.13, 6.047, 23.654], [2.366, 5.885, 16.852], [3.57, 9.546, 23.602], [4.361, 2.561, 19.778], [0.793, 0.798, 21.846], [3.512, 0.807, 21.651], [6.312, 6.212, 17.775], [10.465, 7.673, 18.23], [2.268, 4.29, 23.236], [8.813, 2.545, 23.609], [1.742, 3.902, 18.686], [0.804, 7.794, 21.837], [9.818, 3.366, 14.669], [8.776, 7.796, 21.636], [8.374, 0.926, 19.546], [0.755, 5.804, 17.999], [9.652, 0.922, 18.002], [1.129, 9.541, 23.653], [4.612, 4.697, 17.978], [5.0, 0.743, 14.438], [1.237, 8.912, 11.772], [7.079, 4.145, 17.718], [8.048, 8.379, 15.42], [3.557, 9.478, 15.652], [1.464, 4.485, 13.624], [9.992, 9.598, 19.918], [7.308, 6.306, 15.994], [10.112, 8.326, 12.316], [4.952, 7.732, 18.035], [5.036, 9.415, 14.726], [9.729, 4.175, 17.84], [10.646, 10.246, 15.041], [8.422, 4.554, 16.045], [6.31, 9.356, 16.135], [3.056, 1.03, 15.383], [1.742, 3.059, 11.319], [7.453, 6.076, 19.429], [9.922, 8.81, 14.025], [2.356, 9.249, 18.897], [5.267, 2.886, 14.405], [3.433, 4.444, 16.416], [1.549, 3.34, 16.07]]}, "run_times": ["melt and quench of 2 cells with the learned potential PET-MAD, 64 runs (166 atoms): 2,174 to 5,168 s each on 4 vCPUs (AMD EPYC, Intel Xeon).", "r²SCAN relaxation, 128 runs (166 atoms): 127 to 1,199 s each on 16 vCPUs (AMD EPYC, Intel Xeon).", "HSE06 single point, 3 runs (166 atoms): 508 to 997 s each on 16 vCPUs (AMD EPYC, Intel Xeon)."]}